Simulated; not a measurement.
{"formula": "HgAu2F8", "space_group": "P4/mcc", "property": "band gap under pressure", "method": {"name": "r²SCAN, from cells of slightly less and more volume with the shape and atoms relaxed, at 0 K", "program": "dft", "known_error": "In our tests of r²SCAN on nine mostly stiff crystals without moments, the gap's dE/d ln V was on average 1.0 eV from the measured one and its dE/dP 7 meV per GPa, though a soft crystal's error per GPa can be many times that."}, "notes": ["The slopes leave out spin–orbit coupling, which can change them.", "The remaining notes are on the crystal's structure and ground state.", "In our tests on compounds of Rh, Ir, Pd, Pt or Au with oxygen or a halogen, the gap in r²SCAN was typically 30 to 50% narrower than HSE06's, which may itself be too wide.", "With spin–orbit coupling a gap in r²SCAN is usually too narrow, so it needn't be nearer the real one than the gap without."], "caution": "Some of these results are doubtful; see the notes after them.", "structure": {"cell": {"a": 5.786, "c": 10.452}, "sites": [["Hg", "2a", 0, 0, 0.25], ["Au", "4e", 0, 0.5, 0], ["F", "16n", 0.152, 0.3131, 0.1286]], "relaxed_in": "r²SCAN", "starting_structure": "a measured one from the Crystallography Open Database"}, "values": {"gap_slope_with_pressure_meV_per_GPa": 36.1, "gap_slope_with_log_volume_eV": -0.82, "least_direct_gap_slope_with_log_volume_eV": -0.82, "hydrostatic_bulk_modulus_GPa": 22.7}, "ground_state": {"method": "r²SCAN", "program": "dft", "energy_above_hull_meV_per_atom": 0, "band_gap_eV": 2.11, "band_gap_with_spin_orbit_eV": 1.97, "magnetic_order": "none"}, "notes_on_the_results": {"notes": ["With 2% less and more volume (steps of 0.02 in ln V), and the shape and atoms relaxed, the pressure changes by +0.48 and −0.42 GPa, which is a bulk modulus of 22.7 GPa. Each 1% of volume changes a by 0.46% and c by 0.07%.", "The r²SCAN gap changes by +15 meV when squeezed and by −17 meV when stretched, so dE/d ln V is −0.82 eV and dE/dP is 36.1 meV per GPa.", "The gap stays direct, so the least direct gap has nearly the same slope.", "A slope of under 1 eV in the volume is within the method's error, so even its sign is unsure.", "The remaining notes are on the crystal's structure and ground state.", "Learned potentials relaxed some other structures of this formula and put them higher, and DFT didn't calculate them, so one may still be lower."]}, "run_times": {"this_property": ["r²SCAN relaxation in a fixed cell, 7 runs (22 atoms, 128 k-points): from 8 s (2 steps) to 20 s (4 steps) on 16 vCPUs (AMD EPYC), summing to 97 s.", "r²SCAN single point with band energies, 3 runs (22 atoms, 36 k-points, bands at 46 k-points): 6 to 10 s each on 16 vCPUs (AMD EPYC), summing to 24 s.", "Together these used 32 vCPU-minutes."]}}